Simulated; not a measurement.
{"formula": "MnIn2PuO8", "space_group": "Cmmm", "property": "relaxed structure and formation energy", "method": {"name": "r²SCAN", "program": "dft", "known_error": "On compounds of Pa to Cm in our tests, with or without rVV10, it missed over 50 measured formation enthalpies by 0.07 to 0.08 eV per atom and 147 volumes by 2.2% on average."}, "notes": ["A learned potential took the relaxation's first steps, and DFT finished it. No distortion of lower symmetry was looked for, except any that an order of spins or orbitals brings, so the crystal may be unstable against one.", "The values with spin–orbit coupling rest on a further run, with no atom moved and the spins started along c. All the others leave it out. With Pa to Cm we haven't tested the coupling's effect on the formation energy against measurement, and it can differ much between functionals and between programs.", "The hull is built from a list of measured and predicted phases of these elements, in the same method. Most of those were relaxed by a learned potential and then loosely by DFT, which in a few left the potential's cell as it was.", "In our tests the cohesive energies of 22 transition metals missed by 0.4 eV per atom on average, and a compound carries its elements' errors in proportion.", "In our tests the cohesive energies of Th to Cm missed by up to 1 eV per atom.", "The density takes Pu's mass number as 244.", "A label such as O1 counts that element's sites, in the structure's order.", "Our list of phases has no other structure of this formula, so none was compared.", "A partly filled 5f shell has several states in r²SCAN, and a calculation can end in one that is up to 0.1 eV per atom above the lowest, with another gap and another ranking of the magnetic orders.", "The moments on plutonium are the spins alone, without the orbital moment, which opposes the spin and is usually as large or larger. The real moments on plutonium, and their order, may be quite different, or they may vanish.", "Plutonium has no stable isotope, so this crystal is radioactive.", "r²SCAN can choose the wrong magnetic order, or give one to a crystal that really has none."], "structure": {"cell": {"a": 6.694, "b": 6.903, "c": 6.376}, "sites": [["Mn", "2a", 0, 0, 0], ["In", "4l", 0, 0.5, 0.2348], ["Pu", "2d", 0, 0, 0.5], ["O", "4g", 0.2808, 0, 0], ["O", "4h", 0.3031, 0, 0.5], ["O", "8n", 0, 0.1784, 0.2342]], "relaxed_in": "r²SCAN", "before_relaxation": {"source": "a calculated one from the Alexandria database", "space_group": "Cmmm", "cell": {"a": 6.816, "b": 7.098, "c": 6.429}, "sites": [["Mn", "2a", 0, 0, 0], ["In", "4l", 0, 0.5, 0.2376], ["Pu", "2d", 0, 0, 0.5], ["O", "4g", 0.2857, 0, 0], ["O", "4h", 0.302, 0, 0.5], ["O", "8n", 0, 0.1781, 0.2454]]}}, "values": {"formation_energy_eV_per_atom": -2.079, "energy_above_hull_meV_per_atom": 99, "cohesive_energy_eV_per_atom": 4.91, "band_gap_eV": 0.49, "gap_is_direct": false, "least_direct_gap_eV": 0.68, "density_g_per_cm3": 7.4, "volume_Å3_per_atom": 12.28, "magnetic_order": "ferromagnetic", "kind_of_order_is_decided_in_this_method": true, "net_moment_μB_per_formula_unit": 5.0, "formation_energy_with_spin_orbit_eV_per_atom": -2.118, "band_gap_with_spin_orbit_eV": 0.52, "dimensions_of_bonding": 3, "is_polar": false, "nearest_neighbours_Å": {"Mn–O": 1.88, "Pu–O": 2.03, "In–O": 2.1}, "neighbours": {"Mn": "6 O (2 at 1.88 and 4 at 1.94 Å) [MnO₆ octahedron, angles 79 to 101°]", "In": "6 O (2 at 2.10, 2 at 2.14 and 2 at 2.22 Å) [InO₆ octahedron, angles 76 to 98°]", "Pu": "6 O (2 at 2.03 and 4 at 2.09 Å) [PuO₆ octahedron, angles 72 to 108°]", "O1": "1 Mn at 1.88 Å and 2 In at 2.10 Å", "O2": "1 Pu at 2.03 Å and 2 In at 2.14 Å", "O3": "1 Mn at 1.94 Å, 1 Pu at 2.09 Å and 1 In at 2.22 Å"}, "shortest_distances_of_other_pairs_Å": {"In–In": 2.99, "Mn–Pu": 3.19, "Mn–In": 3.67, "In–Pu": 3.75}, "lowest_mixture_of_other_formulas": [{"formula": "Mn2In2O7", "space_group": "Fd-3m", "share_of_atoms": 0.458, "formation_energy_eV_per_atom": -1.951, "structure_is_from": "the Materials Project"}, {"formula": "PuO2", "space_group": "Fm-3m", "share_of_atoms": 0.25, "formation_energy_eV_per_atom": -3.581, "structure_is_from": "the Materials Project"}, {"formula": "In2O3", "space_group": "Ia-3", "share_of_atoms": 0.208, "formation_energy_eV_per_atom": -1.851, "structure_is_from": "the Materials Project"}, {"formula": "O2", "space_group": "C2/m", "share_of_atoms": 0.083, "formation_energy_eV_per_atom": -0.028, "structure_is_from": "the Materials Project"}], "energy_above_that_mixture_meV_per_atom": 99}, "notes_on_the_results": {"notes": ["Through its 6 O, Mn shares edges with 2 Pu, and corners with 8 In. Through its 6 O, In shares edges with 2 In, and corners with 4 Mn and 4 Pu. Through its 6 O, Pu shares edges with 2 Mn, and corners with 8 In.", "The formation energy is relative to antiferromagnetic δ-Mn (lower in r²SCAN than its usual form), tetragonal In, distorted δ-Pu (not its usual form, antiferromagnetic in r²SCAN, unlike the real metal) and O₂ molecules.", "The band gap is indirect, from the zone-boundary point k = (0, 1, 0) to the zone-boundary point k = (0, 1, 0.5). Both edges of the gap belong to the majority spin. The least direct gap within one spin lies at the zone-boundary point k = (0, 1, 0.5). r²SCAN puts the filled 5f levels of plutonium too high and the empty ones too low, so the real gap may be much wider than r²SCAN's, as it was by 1.5 to 2 eV in our tests of three dioxides. Here k is in the reciprocal axes of the conventional cell.", "Spin–orbit coupling changes the gap by at most a third, and on average narrows the direct gaps by under a third of the least one, so the bands are taken not to be inverted by it."]}, "run_times": {"relaxation_and_ground_state": ["The learned potential PET-OMat, first guess at the structure, which DFT may not use (12 atoms): 13 s on 4 vCPUs (AMD EPYC).", "r²SCAN single point, 16 runs: from 8 s (12 atoms, 96 k-points, light settings) to 34 s (12 atoms, 256 k-points, spin-polarised) on 4 vCPUs (AMD EPYC), summing to 4.8 min.", "r²SCAN single point, 28 runs (spin-polarised): from 8 s (24 atoms, 48 k-points, light settings) to 1.9 min (48 atoms, 64 k-points) on 16 vCPUs, summing to 15 min.", "r²SCAN relaxation (12 atoms, 256 k-points, spin-polarised, 9 steps): 46 s on 16 vCPUs (AMD EPYC).", "r²SCAN single point with band energies, 2 runs (12 atoms, 256 k-points, spin-polarised): 10 s (bands at 15 k-points) and 13 s (bands at 144 k-points) on 16 vCPUs (AMD EPYC).", "r²SCAN single point with band energies (12 atoms, 96 k-points, bands at 15 k-points, spin-polarised): 18 s on 4 vCPUs (AMD EPYC).", "r²SCAN+SOC single point with band energies, 2 runs (12 atoms, 96 k-points): 71 s (bands at 15 k-points) and 2.4 min (with a search for the band edges over many further k-points) on 16 vCPUs (Intel Xeon).", "Together these used 5.6 vCPU-hours."]}}